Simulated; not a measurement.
{"material": "amorphous SiO₂/largely crystalline HfO₂ with an oxide layer of 75% Mo and 25% Tc", "family": "dipole layers between amorphous silica and largely crystalline hafnia", "design": {"dopant": "Tc", "codopant": "Mo", "share": 75}, "added_cations_1e14_per_cm2": {"Mo": 5.44, "Tc": 1.81}, "method": "Learned potentials made this structure. NEP89 quenched the two films, and PET-MAD relaxed them, and then, with every mass set to 25 u, melted the middle of the stack at 5000 K, held it at 3200 K for 4.5 ps, cooled it to 1400 K in 9 ps and then to 100 K, and relaxed it. r²SCAN at 500 eV (PAW, Γ point, dipole correction) then relaxed it for up to 12 steps, towards 0.12 eV/Å. Atoms tagged 0 stayed where the potentials put them, and those tagged 2 moved as one body. The undoped stacks' and crystalline oxides' values were calculated beforehand in the DFT code, with the same PAW files. A threshold shift is the vacuum step of a blank, which is the same stack with a layer of HfO₂, less this stack's. In trials with Tc alone, no chain of bonds joined the silica to the hafnia in 8 of 11 cells. The shift of such a cell is that of two separate faces with the oxide between them, and not of a bonded gate stack.", "check_against_measurements": "This method missed its check: for six elements, differences between mean shifts were 0.32 V off, where 0.25 was allowed and predicting no change gives 0.44. That supports a large change's direction, and not its size. The other quantities are unchecked. No measured shift was compared for Mo. No measured shift was compared for Tc.", "limits": "There is no silicon channel, gate metal or fixed charge, and the layer was put at the interface by hand. The potentials have no explicit long-range electrostatics. PET-MAD's energies favour large dipoles more than r²SCAN's do, so it probably exaggerates differences between layers. The slab's free faces can set its gap. The melt's height is fixed by an assumed volume for each oxide, which the added thickness mostly repeats.", "note": "This is one small glass. Its step scatters from glass to glass by 0.6 to 1.2 V, depending on the layer, so only the mean of many is a prediction. A state's shares are as the DFT code divides it among the atoms, and another division would give other shares.", "zero_of_the_shifts": "The blank only adds HfO₂ to HfO₂, which should shift nothing, yet its vacuum step lies 0.26 ± 0.05 V from that of the stack with no layer, for an unknown cause. So the zero of these shifts is unsure by about that much, and those from the blank were mostly more negative than the measured ones.", "r2SCAN": {"vacuum_step_hafnia_less_silica_eV": -1.849, "slab_gap_eV": 1.032, "highest_filled_state_shares": {"Si": 0.0, "O": 0.97, "Hf": 0.0, "Mo": 0.03, "Tc": 0.0}, "lowest_empty_state_shares": {"Si": 0.0, "O": 0.49, "Hf": 0.02, "Mo": 0.02, "Tc": 0.47}, "threshold_shift_V": 0.602, "largest_force_left_eV_per_angstrom": 0.088, "dopants": {"Mo": {"effective_coordination_number": 3.85, "oxygen_bond_angstrom": 1.78, "share_of_its_oxygens_on_Si": 0.09, "share_of_its_oxygens_on_Hf": 0.26}, "Tc": {"effective_coordination_number": 4.25, "oxygen_bond_angstrom": 1.76, "share_of_its_oxygens_on_Si": 0.0, "share_of_its_oxygens_on_Hf": 0.5}}, "Si_O_Si_bridges": 47, "oxygens_on_one_Si": 2, "O_O_bonds": 0}, "structure_from_the_learned_potentials": {"cell_angstrom": [10.5, 10.5, 31.0], "elements": "Si O O O O O O Si O Si O O Si O Si Si O O O O O O O Si O Si Si Si O Si O O Si O Si O O O Si Si O O O O O O Si Si O O O O O O Si Si O O O O O Si Si O O O O Si O Si O Si Hf O O Hf O O Hf Hf Hf O O Hf O O Hf O O O O O O Hf Hf O O Hf O O O O O O O O Hf O O Hf O O Hf Hf O O Hf O O O O O O Hf O Hf O O O Hf O O O Hf Hf Hf Hf O O O O O Hf Hf Mo Mo O O O O Mo O O O O O Tc Tc O O O Mo O O O O O O O Mo O O Mo O O O O", "tags": "111010101010111010011001010101100011111010010110000111001101001101000001211112221112221121212212111211121112221221221211222121111212212121212222111111111111111111111111111111111", "positions_angstrom": [[7.36, 4.11, 11.925], [2.639, 10.203, 11.257], [3.628, 0.587, 15.486], [4.388, 4.452, 6.086], [4.406, 6.543, 10.228], [7.135, 4.186, 6.019], [2.225, 2.314, 11.828], [8.097, 5.47, 6.395], [6.915, 2.577, 12.118], [2.338, 1.19, 5.831], [6.418, 1.308, 9.833], [5.652, 2.505, 7.464], [5.624, 7.395, 9.631], [7.047, 6.629, 9.807], [9.994, 5.3, 12.685], [0.326, 8.301, 8.456], [8.186, 8.503, 11.682], [5.387, 7.601, 8.064], [7.51, 8.94, 6.997], [6.659, 10.451, 12.206], [5.43, 1.944, 17.202], [2.685, 3.723, 7.798], [7.8, 0.941, 7.588], [1.564, 3.588, 11.07], [9.202, 10.196, 5.442], [6.185, 1.307, 11.462], [0.176, 9.542, 5.773], [3.29, 6.218, 11.351], [9.549, 5.746, 5.694], [3.18, 1.223, 11.116], [2.332, 7.506, 11.502], [5.148, 8.707, 5.802], [6.307, 1.23, 8.235], [0.181, 9.492, 7.387], [1.754, 8.9, 10.953], [6.222, 5.191, 12.307], [9.579, 8.106, 9.466], [3.93, 6.092, 12.831], [7.348, 5.2, 9.124], [5.132, 10.328, 6.058], [9.861, 6.491, 11.576], [1.743, 5.409, 5.858], [5.978, 4.854, 8.3], [2.582, 4.849, 10.866], [0.517, 6.892, 7.665], [3.346, 1.637, 9.532], [5.484, 6.31, 13.226], [0.481, 6.482, 6.091], [0.49, 7.967, 5.306], [2.345, 2.781, 5.373], [3.814, 0.568, 5.513], [5.815, 8.782, 10.433], [1.619, 8.711, 9.34], [0.414, 4.153, 12.015], [2.765, 4.144, 6.228], [6.256, 7.944, 6.733], [7.723, 4.201, 10.321], [5.966, 7.835, 12.873], [8.501, 5.274, 7.97], [4.616, 1.387, 11.778], [6.557, 0.323, 5.396], [7.849, 10.387, 6.326], [6.643, 8.886, 11.838], [0.256, 9.016, 11.591], [1.267, 0.123, 5.201], [1.14, 2.943, 9.601], [5.297, 0.058, 7.684], [2.272, 2.344, 8.544], [1.971, 1.234, 7.414], [5.749, 4.013, 6.91], [7.004, 6.656, 6.115], [9.566, 8.002, 11.098], [10.074, 2.213, 25.364], [4.639, 0.456, 21.915], [9.455, 8.098, 17.062], [0.714, 5.718, 21.648], [6.855, 8.502, 19.769], [3.676, 3.962, 25.79], [2.233, 7.46, 24.269], [4.824, 5.71, 25.357], [3.256, 3.87, 20.499], [7.279, 7.615, 22.138], [4.663, 3.862, 22.03], [10.072, 5.712, 25.372], [6.074, 5.711, 23.772], [6.116, 0.46, 25.738], [0.598, 2.113, 21.734], [4.592, 2.162, 20.056], [8.924, 7.463, 25.799], [1.997, 7.428, 22.124], [8.927, 0.469, 25.798], [9.971, 0.527, 21.596], [8.925, 3.961, 25.794], [4.823, 9.207, 25.362], [0.479, 9.329, 21.612], [0.823, 9.205, 23.787], [4.947, 4.961, 19.859], [5.652, 3.528, 18.542], [5.015, 4.782, 16.932], [0.867, 3.964, 25.737], [9.997, 7.525, 22.002], [1.975, 0.413, 22.148], [9.847, 5.822, 20.121], [3.351, 9.209, 23.975], [9.468, 8.411, 14.365], [2.004, 2.204, 20.302], [3.173, 7.59, 20.461], [8.603, 2.213, 23.975], [0.867, 0.462, 25.737], [7.489, 7.462, 24.265], [1.207, 7.769, 15.732], [3.676, 7.46, 25.789], [10.074, 9.211, 25.374], [5.864, 5.538, 21.649], [8.602, 9.214, 23.988], [3.348, 5.71, 23.973], [8.551, 4.113, 20.27], [0.83, 2.211, 23.781], [7.033, 2.771, 19.911], [7.126, 0.411, 22.046], [0.822, 5.715, 23.785], [3.354, 2.209, 23.98], [6.117, 3.967, 25.737], [5.971, 2.156, 21.645], [3.676, 0.458, 25.793], [5.906, 9.299, 21.672], [7.275, 3.941, 22.129], [9.762, 3.324, 18.833], [2.257, 5.739, 20.21], [7.49, 0.463, 24.27], [9.908, 0.003, 16.216], [8.601, 5.713, 23.984], [6.116, 7.457, 25.733], [8.615, 7.378, 20.565], [7.487, 3.963, 24.265], [3.234, 0.49, 20.439], [4.822, 2.21, 25.369], [1.328, 10.298, 14.05], [6.076, 2.217, 23.787], [7.293, 4.394, 17.663], [0.866, 7.462, 25.747], [6.077, 9.206, 23.78], [2.238, 3.96, 24.264], [2.239, 0.459, 24.266], [10.316, 3.785, 17.157], [9.567, 9.929, 18.033], [5.655, 6.103, 14.815], [9.369, 3.035, 15.988], [6.686, 7.139, 17.466], [7.989, 0.018, 18.255], [6.853, 5.049, 15.905], [3.452, 3.582, 18.32], [2.55, 5.804, 16.452], [3.13, 0.493, 18.256], [4.547, 9.326, 20.009], [4.266, 7.225, 18.57], [3.235, 4.3, 16.606], [5.722, 8.15, 18.391], [6.883, 3.657, 14.981], [10.498, 5.906, 14.101], [8.258, 6.003, 15.525], [4.345, 0.548, 16.996], [8.595, 4.522, 12.855], [4.756, 7.315, 21.635], [1.992, 9.229, 20.228], [9.343, 0.792, 13.44], [7.343, 5.764, 20.25], [9.97, 3.803, 21.654], [1.954, 4.029, 22.146], [10.18, 10.19, 14.404], [0.167, 0.55, 18.685], [5.369, 9.462, 17.214], [10.152, 7.157, 15.599], [9.715, 8.858, 19.758], [3.491, 3.551, 15.138], [1.515, 3.306, 16.826], [10.364, 5.545, 16.918]]}, "structure_after_r2SCAN": {"cell_angstrom": [10.5, 10.5, 31.0], "elements": "Si O O O O O O Si O Si O O Si O Si Si O O O O O O O Si O Si Si Si O Si O O Si O Si O O O Si Si O O O O O O Si Si O O O O O O Si Si O O O O O Si Si O O O O Si O Si O Si Hf O O Hf O O Hf Hf Hf O O Hf O O Hf O O O O O O Hf Hf O O Hf O O O O O O O O Hf O O Hf O O Hf Hf O O Hf O O O O O O Hf O Hf O O O Hf O O O Hf Hf Hf Hf O O O O O Hf Hf Mo Mo O O O O Mo O O O O O Tc Tc O O O Mo O O O O O O O Mo O O Mo O O O O", "tags": "111010101010111010011001010101100011111010010110000111001101001101000001211112221112221121212212111211121112221221221211222121111212212121212222111111111111111111111111111111111", "positions_angstrom": [[7.337, 4.038, 11.852], [2.601, 10.257, 11.243], [3.972, -0.19, 14.968], [4.388, 4.452, 6.086], [4.383, 6.513, 10.229], [7.135, 4.186, 6.019], [2.28, 2.374, 11.818], [8.097, 5.47, 6.395], [6.986, 2.487, 12.077], [2.338, 1.19, 5.831], [6.418, 1.245, 9.836], [5.652, 2.505, 7.464], [5.61, 7.354, 9.624], [7.035, 6.591, 9.828], [9.984, 5.219, 12.541], [0.326, 8.301, 8.456], [8.202, 8.446, 11.708], [5.387, 7.601, 8.064], [7.51, 8.94, 6.997], [6.631, 10.374, 12.227], [5.606, 1.34, 16.704], [2.685, 3.723, 7.798], [7.8, 0.941, 7.588], [1.544, 3.576, 11.02], [9.202, 10.196, 5.442], [6.199, 1.234, 11.455], [0.176, 9.542, 5.773], [3.272, 6.234, 11.369], [9.549, 5.746, 5.694], [3.202, 1.252, 11.108], [2.397, 7.574, 11.56], [5.148, 8.707, 5.802], [6.307, 1.23, 8.235], [0.181, 9.492, 7.387], [1.764, 8.921, 10.964], [6.13, 5.051, 12.207], [9.572, 8.133, 9.466], [3.928, 6.051, 12.842], [7.351, 5.18, 9.11], [5.132, 10.328, 6.058], [9.934, 6.472, 11.513], [1.743, 5.409, 5.858], [5.978, 4.854, 8.3], [2.47, 4.913, 10.897], [0.517, 6.892, 7.665], [3.371, 1.67, 9.532], [5.504, 6.192, 13.178], [0.481, 6.482, 6.091], [0.49, 7.967, 5.306], [2.345, 2.781, 5.373], [3.814, 0.568, 5.513], [5.806, 8.729, 10.451], [1.612, 8.685, 9.364], [0.269, 4.002, 11.863], [2.765, 4.144, 6.228], [6.256, 7.944, 6.733], [7.725, 4.137, 10.267], [6.012, 7.72, 12.869], [8.501, 5.274, 7.97], [4.636, 1.363, 11.788], [6.557, 0.323, 5.396], [7.849, 10.387, 6.326], [6.648, 8.811, 11.84], [0.26, 9.002, 11.624], [1.267, 0.123, 5.201], [1.128, 2.909, 9.577], [5.297, 0.058, 7.684], [2.272, 2.344, 8.544], [1.971, 1.234, 7.414], [5.749, 4.013, 6.91], [7.004, 6.656, 6.115], [9.581, 7.987, 11.084], [10.248, 1.515, 24.928], [4.805, -0.249, 21.383], [9.529, 7.716, 16.913], [0.857, 5.013, 21.217], [7.076, 7.906, 19.388], [3.85, 3.264, 25.355], [2.408, 6.762, 23.833], [4.999, 5.012, 24.921], [3.404, 3.189, 20.067], [7.451, 6.928, 21.714], [4.834, 3.16, 21.583], [10.246, 5.014, 24.937], [6.248, 5.013, 23.336], [6.29, -0.238, 25.302], [0.759, 1.392, 21.308], [4.751, 1.508, 19.582], [9.099, 6.765, 25.364], [2.172, 6.728, 21.679], [9.102, -0.229, 25.363], [10.143, -0.193, 21.32], [9.1, 3.263, 25.358], [4.997, 8.51, 24.927], [0.677, 8.623, 21.196], [0.998, 8.508, 23.352], [5.078, 4.332, 19.432], [5.778, 2.895, 18.119], [5.119, 4.199, 16.542], [1.041, 3.266, 25.301], [10.173, 6.802, 21.599], [2.165, -0.277, 21.686], [10.008, 5.15, 19.684], [3.526, 8.511, 23.539], [9.737, 8.117, 14.269], [2.197, 1.516, 19.875], [3.334, 6.841, 20.02], [8.778, 1.515, 23.539], [1.042, -0.236, 25.302], [7.664, 6.764, 23.83], [1.403, 7.363, 15.78], [3.85, 6.762, 25.354], [10.249, 8.514, 24.939], [6.039, 4.849, 21.228], [8.777, 8.516, 23.552], [3.522, 5.013, 23.538], [8.701, 3.45, 19.796], [1.005, 1.513, 23.346], [7.165, 2.132, 19.463], [7.293, -0.266, 21.618], [0.996, 5.017, 23.35], [3.529, 1.511, 23.545], [6.291, 3.269, 25.302], [6.133, 1.478, 21.191], [3.851, -0.24, 25.358], [6.121, 8.62, 21.253], [7.448, 3.245, 21.688], [9.881, 2.704, 18.297], [2.384, 5.037, 19.766], [7.664, -0.235, 23.835], [9.884, -0.294, 16.08], [8.776, 5.016, 23.549], [6.29, 6.759, 25.298], [8.8, 6.712, 20.149], [7.661, 3.266, 23.83], [3.376, -0.177, 19.944], [4.997, 1.512, 24.934], [1.375, 10.306, 13.998], [6.251, 1.519, 23.351], [7.422, 3.832, 17.335], [1.04, 6.765, 25.311], [6.251, 8.508, 23.345], [2.412, 3.262, 23.829], [2.414, -0.239, 23.831], [10.465, 3.32, 16.693], [9.716, 9.498, 17.852], [5.798, 5.907, 14.746], [9.496, 2.754, 15.446], [6.879, 6.454, 17.375], [8.217, -0.351, 18.293], [6.991, 4.701, 15.67], [3.558, 2.936, 17.868], [2.743, 5.104, 15.716], [3.409, -0.234, 17.725], [4.811, 8.604, 19.501], [4.36, 6.676, 18.029], [3.4, 3.629, 16.124], [5.838, 7.582, 18.058], [6.986, 3.41, 14.612], [10.645, 5.677, 13.95], [8.425, 5.665, 15.402], [4.648, -0.132, 16.492], [8.528, 4.598, 12.77], [4.926, 6.63, 21.173], [2.238, 8.517, 19.792], [9.299, 0.5, 13.335], [7.508, 5.1, 19.854], [10.142, 3.082, 21.15], [2.118, 3.334, 21.711], [10.243, 9.962, 14.263], [0.462, -0.067, 18.566], [5.788, 8.836, 16.785], [10.35, 6.809, 15.482], [9.908, 8.247, 19.474], [3.777, 2.754, 14.752], [1.636, 2.755, 16.308], [10.569, 5.096, 16.669]]}, "run_times": ["melt and quench of 2 cells with the learned potential PET-MAD, 64 runs (177 atoms): 2,484 to 8,202 s each on 4 vCPUs (AMD EPYC, Intel Xeon).", "r²SCAN relaxation, 128 runs (177 atoms): 149 to 1,150 s each on 16 vCPUs (AMD EPYC, Intel Xeon).", "HSE06 single point, 4 runs (177 atoms): 838 to 1,922 s each on 16 vCPUs (AMD EPYC, Intel Xeon)."]}